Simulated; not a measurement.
{"formula": "NdTeF", "space_group": "P4/nmm", "property": "band gap", "method": {"name": "HSE06, without phonons or spin–orbit coupling, but for the values that name the coupling", "program": "our DFT code", "known_error": "In our tests on six semiconductors with 4f electrons in the core, HSE06's gap was narrower than the measured one, mostly an edge of absorption, by 0.35 eV on average and by up to 0.6."}, "notes": ["Real 4f levels can lie within the gap, and absorb light below it.", "The remaining notes are on the crystal's structure and ground state.", "Nd is calculated as trivalent, with its 4f electrons held in the core, so their moment and levels are left out. Its PAW file is pslibrary's, regenerated with an added f projector that was set by agreement with VASP.", "The ground state's values with spin–orbit coupling are our DFT code's without it, plus the changes that VASP finds in r²SCAN, since our DFT code can't add it with our PAW files that hold 4f electrons in the core."], "caution": "The crystal's structure or ground state is in some doubt; see the notes after the results.", "structure": {"origin_choice": 2, "cell": {"a": 4.215, "c": 7.583}, "sites": [["Nd", "2c", 0.25, 0.25, 0.1963], ["Te", "2c", 0.25, 0.25, 0.6453], ["F", "2a", 0.75, 0.25, 0]], "relaxed_in": "r²SCAN", "starting_structure": "a calculated one from the Materials Project"}, "values": {"band_gap_eV": 1.13, "gap_type": "direct", "valence_top_at": "Γ", "conduction_bottom_at": "Γ", "least_direct_gap_eV": 1.13, "band_gap_with_spin_orbit_eV": 0.83, "least_direct_gap_with_spin_orbit_eV": 0.83}, "ground_state": {"method": "r²SCAN", "program": "our DFT code", "energy_above_hull_meV_per_atom": 46, "band_gap_eV": 0.86, "band_gap_with_spin_orbit_eV": 0.56, "magnetic_order_without_4f_moments": "none"}, "notes_on_the_results": {"notes": ["The gap with spin–orbit coupling is HSE06's, less the 0.30 eV that the coupling takes from the gap in VASP's r²SCAN on this structure. That is only an estimate, and may be too wide, since VASP's band edges weren't searched for. The least direct gap with it is estimated in the same way. The coupling can't be added in our DFT code, since our PAW files with 4f electrons in the core are only scalar-relativistic.", "The remaining notes are on the crystal's structure and ground state.", "The ground state's band edges weren't searched for again with spin–orbit coupling, so its gap with that may be too wide."]}, "run_times": {"this_property": ["Our DFT code, HSE06 single point (6 atoms, 128 k-points): 29 s on 16 vCPUs (AMD EPYC)."]}}